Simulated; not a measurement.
{"formula": "Y2RuZn2", "space_group": "C2/m", "property": "Mössbauer parameters", "of": {"nucleus": "99Ru"}, "method": {"name": "r²SCAN", "program": "dft", "known_error": "In our tests its isomer shifts missed 11 measured ones by 0.06 mm/s on average, of a range of 1.9."}, "notes": ["The parameters are for atoms at rest. Velocities are for the γ ray of 89.4 keV. The coupling is eQVzz, for the excited level's tabulated quadrupole moment Q of +231 mb (Stone, IAEA, INDC(NDS)-0833, 2021).", "The isomer shift is against Ru metal, from the density at the nucleus by a straight line that is fitted to the measured shifts of 11 sites. Four of those are complex ions, which we calculated in salts of our own choice. We haven't compared this nucleus's calculated couplings with measured ones."], "structure": {"cell": {"a": 10.412, "b": 3.953, "c": 10.973, "beta": 111.62}, "sites": [["Y", "4i", 0.0037, 0, 0.3365], ["Y", "4i", 0.1973, 0, 0.1281], ["Ru", "4i", 0.3004, 0, 0.6829], ["Zn", "4i", 0.3313, 0, 0.4493], ["Zn", "4i", 0.4784, 0, 0.108]], "relaxed_in": "r²SCAN", "starting_structure": "a calculated one from the Alexandria database"}, "values": {"sites": {"Ru": {"isomer_shift_mm_per_s": -0.01, "quadrupole_coupling_mm_per_s": -0.54, "Vzz_1e21_V_per_m2": -6.94, "asymmetry": 0.26, "Vzz_axis": "towards a neighbouring Zn"}}}, "ground_state": {"method": "r²SCAN", "program": "dft", "energy_above_hull_meV_per_atom": 43, "magnetic_order": "none"}, "notes_on_the_results": {"notes": ["By Löwdin's projections, Ru's d orbitals hold 7.84 electrons, and dxy + dx²−y² − (dxz + dyz)/2 − dz² is +0.07, with z along the axis of Vzz. These counts move charge from anions to cations, so they compare only between sites with like neighbours, and to about 0.03 electron. A positive imbalance makes Vzz more positive, but uneven p orbitals, which aren't counted, often outweigh it."]}, "run_times": {"this_property": ["r²SCAN single point with electric field gradients, 2 runs (10 atoms): 18 s (960 k-points) and 46 s (2,100 k-points) on 16 vCPUs (AMD EPYC).", "r²SCAN single point (10 atoms, 432 k-points): 15 s on 16 vCPUs (AMD EPYC).", "Together these used 21 vCPU-minutes."]}}